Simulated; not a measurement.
{"formula": "RbTlFeBr4", "space_group": "P2_1", "property": "refractive index and optical absorption", "method": {"name": "r²SCAN+U+rVV10 by independent particles, moved to HSE06's gap, without excitons, local fields, phonons or spin–orbit coupling", "program": "dft", "known_error": "We have no test on magnets, and in our tests on 54 other crystals with direct gaps over 1.2 eV, it missed the refractive index measured below the gap by 3% on average."}, "notes": ["In a magnet one shift for all transitions is crude, and those within an ion's own shell, which colour many such crystals, are missing. If p, d or f levels of Tl form a band edge, spin–orbit coupling mixes them, which can brighten a weak or forbidden transition, though not one that parity forbids, and can shrink the spread between polarisations.", "The onsets share the error of HSE06's gap. In our tests on 44 magnetic insulators of 3d metals, HSE06 missed the measured gap, mostly an edge of absorption, by 0.7 eV on average, and was usually too wide.", "Coordinates of k are in the reciprocal axes of the conventional cell.", "The remaining notes are on the crystal's structure and ground state.", "In our tests on five chlorides and bromides, the gap in r²SCAN with a U was up to 1.5 eV too narrow.", "r²SCAN+U+rVV10 can choose the wrong magnetic order, or give one to a crystal that really has none.", "With a U, an order of the d orbitals can distort a crystal far more than it really does."], "values": {"refractive_index_at_long_wavelengths": 1.87, "electronic_permittivity": 3.51, "refractive_index_at_589_nm": 1.92, "refractive_index_at_589_nm_by_polarisation": {"along b": 1.9, "nearly perpendicular to the bc plane": 1.92, "at 7° from c": 1.96}, "birefringence_at_long_wavelengths": 0.048, "birefringence_at_589_nm": 0.055, "abbe_number": 23, "onset_of_direct_absorption_at_1_per_μm_eV": 3.78, "onset_above_band_gap_eV": 0.36, "onset_of_direct_absorption_at_10_per_μm_eV": 4.86, "direct_absorption_at_589_nm_per_μm": 0, "efficiency_of_an_ideal_solar_cell_0.5_μm_thick_by_direct_absorption_percent": 0.6}, "structure": {"cell": {"a": 7.162, "b": 7.388, "c": 9.417, "beta": 109.73}, "sites": [["Rb", "2a", 0.1995, 0, 0.0388], ["Tl", "2a", 0.2795, 0.0029, 0.578], ["Fe", "2a", 0.2145, 0.4933, 0.7818], ["Br", "2a", 0.0166, 0.2509, 0.2826], ["Br", "2a", 0.0237, 0.74, 0.2892], ["Br", "2a", 0.3678, 0.4973, 0.0583], ["Br", "2a", 0.4257, 0.4746, 0.6284]], "relaxed_in": "r²SCAN+U+rVV10 (U = 2.5 eV on Fe)", "starting_structure": "a calculated one from the Alexandria database"}, "ground_state": {"method": "r²SCAN+U+rVV10", "program": "dft", "energy_above_hull_meV_per_atom": 35, "magnetic_order": "antiferromagnetic"}, "notes_on_the_results": {"notes": ["Every transition is moved up by 0.69 eV, which makes the least direct gap 3.52 eV, as in HSE06. The band gap in HSE06 is 3.42 eV, and without phonons nothing is absorbed between the two.", "The transition across r²SCAN+U+rVV10's least direct gap, at the zone-boundary point k = (0.5, 0.5, −0.5), is weak: its Kane energy 2|p|²/m is 0.02 eV, as a mean over polarisations. The first transition at that point whose mean Kane energy is 1 eV or more lies 2.27 eV higher.", "Some polarisation reaches 1 per μm at 3.54 eV, and at 3.82 eV all of them do, a spread of 0.29 eV. The first polarisation lies at 44° from a and the last along b, 90° apart. In between, the strongest absorption falls back to 0.17 per μm, at 3.71 eV.", "Up to 11 eV, the mean ε₂, smoothed by 0.1 eV, has peaks of 0.26 at 3.9 eV, 4.8 at 6.4 eV and 3.8 at 10.1 eV.", "The remaining notes are on the crystal's structure and ground state.", "The crystal's relaxation began in space group P2_1/m with 14 atoms in the primitive cell, and didn't keep that symmetry."]}, "run_times": {"this_property": ["HSE06 single point with band energies (14 atoms, 20 k-points, bands at 6 k-points, spin-polarised): 2.6 min on 16 vCPUs (Intel Xeon).", "r²SCAN+U+rVV10 single point with independent-particle optics (14 atoms, 90 k-points, 157 bands, k·p interpolation between the k-points, spin-polarised): 4.1 min on 16 vCPUs (Intel Xeon).", "r²SCAN+U+rVV10 single point with independent-particle optics (14 atoms, 90 k-points, 1 k-point for the optics, 43 empty bands, spin-polarised): 3.7 min on 16 vCPUs (Intel Xeon).", "Together these used 2.8 vCPU-hours."]}}